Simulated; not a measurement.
{"formula": "TaI2Br3", "space_group": "Pmmn", "property": "electric field gradients and quadrupole couplings", "method": {"name": "r²SCAN+rVV10", "program": "dft", "known_error": "In our tests on 74 crystals, 83 quadrupole couplings of various elements lay typically 10% from the measured ones, and within 25% four times in five, though small ones can be far off."}, "notes": ["The gradients are for atoms at rest. Vzz is the tensor's principal value of largest size. A coupling is the size of eQVzz/h, for the isotope's tabulated quadrupole moment Q (Stone, IAEA, INDC(NDS)-0833, 2021). A site's number counts its element's sites in the structure's order.", "Spin–orbit coupling is left out, which can move the gradients at and beside Ta and I. In our tests it moved some heavy elements' by next to nothing, and Bi's in Bi₂Se₃ by over half.", "The remaining notes are on the crystal's structure and ground state.", "In a crystal of molecules, the gap in r²SCAN+rVV10 was typically 35 to 45% narrower than by G₀W₀ in our tests.", "With spin–orbit coupling a gap in r²SCAN+rVV10 is usually too narrow, so it needn't be nearer the real one than the gap without."], "values": {"sites": {"Ta": {"Vzz_1e21_V_per_m2": -24.2, "asymmetry": 0.32, "isotope": "181Ta", "quadrupole_coupling_size_MHz": 1851, "highest_NQR_line_MHz": 392}, "I": {"Vzz_1e21_V_per_m2": 38.2, "asymmetry": 0.7, "isotope": "127I", "quadrupole_coupling_size_MHz": 635, "highest_NQR_line_MHz": 177}, "Br1": {"Vzz_1e21_V_per_m2": 22.8, "asymmetry": 0.73, "Vzz_axis": "along c (towards a neighbouring Ta)", "isotope": "79Br", "quadrupole_coupling_size_MHz": 170, "highest_NQR_line_MHz": 92.3}, "Br2": {"Vzz_1e21_V_per_m2": 14.3, "asymmetry": 0.11, "Vzz_axis": "along b (towards a neighbouring Ta)", "isotope": "79Br", "quadrupole_coupling_size_MHz": 106, "highest_NQR_line_MHz": 53.3}}}, "structure": {"origin_choice": 2, "cell": {"a": 8.298, "b": 8.399, "c": 6.892}, "sites": [["Ta", "2a", 0.25, 0.25, 0.1602], ["I", "4f", 0.5228, 0.25, 0.3566], ["Br", "2a", 0.25, 0.25, 0.8095], ["Br", "4e", 0.25, 0.5448, 0.1581]], "relaxed_in": "r²SCAN+rVV10", "starting_structure": "a calculated one, made by putting other elements into a structure from the Materials Project or the Crystallography Open Database and relaxing it with the learned potential PET-OMat"}, "ground_state": {"method": "r²SCAN+rVV10", "program": "dft", "energy_above_hull_meV_per_atom": 63, "magnetic_order": "none"}, "notes_on_the_results": {"notes": ["By Löwdin's projections, Br1's p orbital along the axis of Vzz holds 1.59 electrons, and the two across it 1.81 each on average; Br2's p orbital along the axis of Vzz holds 1.67 electrons, and the two across it 1.81 each on average. These counts move charge from anions to cations, so they compare only between sites with like neighbours, and to about 0.03 electron. In our tests such counts followed large changes of a gradient, but not always those of about 10%."]}, "run_times": {"this_property": ["r²SCAN+rVV10 single point with electric field gradients (12 atoms, 96 k-points): 48 s on 4 vCPUs (Intel Xeon).", "r²SCAN+rVV10 single point (12 atoms, 96 k-points): 70 s on 4 vCPUs (Intel Xeon).", "Together these used 7.9 vCPU-minutes."]}}